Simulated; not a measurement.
{"series": "Permittivity and gap: rock-salt MgO with n times 1 Ti for Mg and 1 Mg vacancy, in the lowest arrangement found, stress-free", "what_changes": "the share", "about": "These values are gathered from the members' own records, and the series may have further members that aren't given here. A pair of members is compared in the methods that have both. The methods disagree on it if two put it in opposite orders, each by more than any stated margin, and it's otherwise too close to tell if one is within that margin. Signs are counted likewise. A percentage is null where the mean size is within the margin. Agreement between methods doesn't show that they're right.", "quantities": [{"quantity": "1000 over the mean static permittivity", "methods_and_checks": [{"for": ["n = 0"], "about": "DFT in VASP at 0 K, in small ordered cells, from structures that the learned potential PET-MAD proposed. Each functional has its own relaxations. Of the checks against measurements that bear on such cells, r²SCAN+rVV10 passed 2 and missed none, as the members' records say. Measured films of about Mg₁₃Be₃O₁₆ have a permittivity of 18 (Lee and others), nearly twice MgO's, which this method misses: r²SCAN+rVV10 gives about 9.6, against MgO's 9.5."}, {"for": ["n = 1 in 16 formula units, Mg₁₄TiO₁₆", "n = 2 in 16 formula units, Mg₁₂Ti₂O₁₆"], "about": "DFT in VASP at 0 K, in small ordered cells, from structures that the learned potential PET-MAD proposed. Each functional has its own relaxations. Of the checks against measurements that bear on such cells, r²SCAN+rVV10 passed 2 and missed 1, as the members' records say. It missed the check of changes with doping and alloying. A doped cell is one arrangement in one shape of cell, either of which can decide the sign of a change. Measured films of about Mg₁₃Be₃O₁₆ have a permittivity of 18 (Lee and others), nearly twice MgO's, which this method misses: r²SCAN+rVV10 gives about 9.6, against MgO's 9.5."}], "members": [{"member": "n = 0", "r²SCAN+rVV10": 105.7, "PBEsol": 99.1, "LDA": 106.3}, {"member": "n = 1 in 16 formula units, Mg₁₄TiO₁₆", "r²SCAN+rVV10": 82.5, "PBEsol": 75.8, "LDA": 82.5}, {"member": "n = 2 in 16 formula units, Mg₁₂Ti₂O₁₆", "r²SCAN+rVV10": 66.5, "PBEsol": 60.5, "LDA": 66.7}], "agreement": {"margin": 0.8, "all methods": {"on_each_member's_sign": {"agree": 3, "disagree": 0}, "on_each_pair's_order": {"agree": 3, "disagree": 0}}, "PBEsol against r²SCAN+rVV10": {"on_each_member's_sign": {"agree": 3, "disagree": 0}, "on_each_pair's_order": {"agree": 3, "disagree": 0}, "mean_difference": -6.43, "mean_absolute_difference_as_percent_of_the_mean_size": 7.6, "mean_absolute_difference_in_changes_between_members_as_percent_of_their_mean_size": 1.8}, "LDA against r²SCAN+rVV10": {"on_each_member's_sign": {"agree": 3, "disagree": 0}, "on_each_pair's_order": {"agree": 3, "disagree": 0}, "mean_difference": 0.267, "mean_absolute_difference_as_percent_of_the_mean_size": 0.3, "mean_absolute_difference_in_changes_between_members_as_percent_of_their_mean_size": 1.5}}}, {"quantity": "the permittivity between fields of ±1 MV/cm along the most polarisable axis", "methods_and_checks": [{"for": ["n = 0"], "about": "DFT in VASP at 0 K, in small ordered cells, from structures that the learned potential PET-MAD proposed. Each functional has its own relaxations. For such cells it has no check against measurements."}, {"for": ["n = 1 in 16 formula units, Mg₁₄TiO₁₆", "n = 2 in 16 formula units, Mg₁₂Ti₂O₁₆"], "about": "DFT in VASP at 0 K, in small ordered cells, from structures that the learned potential PET-MAD proposed. Each functional has its own relaxations. For such cells it has no check against measurements. A doped cell is one arrangement in one shape of cell, either of which can decide the sign of a change."}], "members": [{"member": "n = 0", "r²SCAN+rVV10": 9.47, "PBEsol": 10.1, "LDA": 9.4}, {"member": "n = 1 in 16 formula units, Mg₁₄TiO₁₆", "r²SCAN+rVV10": 12.9, "PBEsol": 14.2, "LDA": 12.9}, {"member": "n = 2 in 16 formula units, Mg₁₂Ti₂O₁₆", "r²SCAN+rVV10": 17.9, "PBEsol": 19.8, "LDA": 17.7}], "agreement": {"margin": 0.5, "all methods": {"on_each_member's_sign": {"agree": 3, "disagree": 0}, "on_each_pair's_order": {"agree": 3, "disagree": 0}}, "PBEsol against r²SCAN+rVV10": {"on_each_member's_sign": {"agree": 3, "disagree": 0}, "on_each_pair's_order": {"agree": 3, "disagree": 0}, "mean_difference": 1.28, "mean_absolute_difference_as_percent_of_the_mean_size": 9.5, "mean_absolute_difference_in_changes_between_members_as_percent_of_their_mean_size": 15.1}, "LDA against r²SCAN+rVV10": {"on_each_member's_sign": {"agree": 3, "disagree": 0}, "on_each_pair's_order": {"agree": 3, "disagree": 0}, "mean_difference": -0.09, "mean_absolute_difference_as_percent_of_the_mean_size": 0.7, "mean_absolute_difference_in_changes_between_members_as_percent_of_their_mean_size": 2.4}}}, {"quantity": "the gap, in eV", "methods_and_checks": [{"for": ["n = 0"], "about": "DFT in VASP at 0 K, in small ordered cells, from structures that the learned potential PET-MAD proposed. Each functional has its own relaxations, but for the hybrids and any G₀W₀, which are on the r²SCAN+rVV10 structures. Of the checks against measurements that bear on such cells, HSE06 passed 1 and missed none, as the members' records say."}, {"for": ["n = 1 in 16 formula units, Mg₁₄TiO₁₆", "n = 2 in 16 formula units, Mg₁₂Ti₂O₁₆"], "about": "DFT in VASP at 0 K, in small ordered cells, from structures that the learned potential PET-MAD proposed. Each functional has its own relaxations, but for the hybrids and any G₀W₀, which are on the r²SCAN+rVV10 structures. Of the checks against measurements that bear on such cells, HSE06 passed 1 and missed none, as the members' records say. A doped cell is one arrangement in one shape of cell, either of which can decide the sign of a change."}], "members": [{"member": "n = 0", "r²SCAN+rVV10": 5.75, "PBEsol": 4.65, "LDA": 5.04, "HSE06": 6.66, "dielectric-dependent hybrid": 8.11, "G₀W₀": 7.8}, {"member": "n = 1 in 16 formula units, Mg₁₄TiO₁₆", "r²SCAN+rVV10": 3.65, "PBEsol": 3.28, "LDA": 3.28, "HSE06": 5.01, "dielectric-dependent hybrid": 6.21}, {"member": "n = 2 in 16 formula units, Mg₁₂Ti₂O₁₆", "r²SCAN+rVV10": 3.26, "PBEsol": 2.88, "LDA": 2.85, "HSE06": 4.61, "dielectric-dependent hybrid": 5.59}], "agreement": {"margin": 0.02, "all methods": {"on_each_member's_sign": {"agree": 3, "disagree": 0}, "on_each_pair's_order": {"agree": 3, "disagree": 0}}, "PBEsol against r²SCAN+rVV10": {"on_each_member's_sign": {"agree": 3, "disagree": 0}, "on_each_pair's_order": {"agree": 3, "disagree": 0}, "mean_difference": -0.617, "mean_absolute_difference_as_percent_of_the_mean_size": 14.6, "mean_absolute_difference_in_changes_between_members_as_percent_of_their_mean_size": 29.3}, "LDA against r²SCAN+rVV10": {"on_each_member's_sign": {"agree": 3, "disagree": 0}, "on_each_pair's_order": {"agree": 3, "disagree": 0}, "mean_difference": -0.497, "mean_absolute_difference_as_percent_of_the_mean_size": 11.8, "mean_absolute_difference_in_changes_between_members_as_percent_of_their_mean_size": 13.7}, "HSE06 against r²SCAN+rVV10": {"on_each_member's_sign": {"agree": 3, "disagree": 0}, "on_each_pair's_order": {"agree": 3, "disagree": 0}, "mean_difference": 1.21, "mean_absolute_difference_as_percent_of_the_mean_size": 28.6, "mean_absolute_difference_in_changes_between_members_as_percent_of_their_mean_size": 18.1}, "dielectric-dependent hybrid against r²SCAN+rVV10": {"on_each_member's_sign": {"agree": 3, "disagree": 0}, "on_each_pair's_order": {"agree": 3, "disagree": 0}, "mean_difference": 2.42, "mean_absolute_difference_as_percent_of_the_mean_size": 57.3, "mean_absolute_difference_in_changes_between_members_as_percent_of_their_mean_size": 9.2}}}]}